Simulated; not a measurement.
{"formula": "Rb3ZnCl6", "space_group": "Cmc2_1", "property": "relaxed structure and formation energy", "method": {"name": "r²SCAN+rVV10", "program": "dft"}, "notes": ["A learned potential took the relaxation's first steps, and DFT finished it. No distortion of lower symmetry was looked for, except any that an order of spins or orbitals brings, so the crystal may be unstable against one.", "The hull is built from a list of measured and predicted phases of these elements, in the same method. Most of those were relaxed by a learned potential and then loosely by DFT, which in a few left the potential's cell as it was.", "The states at the Fermi level are averaged over about 0.1 eV.", "A label such as Rb1 counts that element's sites, in the structure's order.", "The formation energy is relative to bcc Rb, hcp Zn and Cl₂ molecules.", "Our list of phases has no other structure of this formula, so none was compared."], "caution": "Some of these results are doubtful; see the notes after them.", "structure": {"cell": {"a": 13.738, "b": 17.478, "c": 5.589}, "sites": [["Rb", "4a", 0, 0.1176, 0], ["Rb", "8b", 0.1828, 0.3821, 0.0341], ["Zn", "4a", 0, 0.2945, 0.5757], ["Cl", "4a", 0, 0.2871, 0.1718], ["Cl", "4a", 0, 0.4214, 0.6565], ["Cl", "8b", 0.1401, 0.2334, 0.6763], ["Cl", "8b", 0.1595, 0.0021, 0.2687]], "relaxed_in": "r²SCAN+rVV10", "before_relaxation": {"source": "a calculated one from the Alexandria database", "space_group": "Cmc2_1", "cell": {"a": 14.051, "b": 18.167, "c": 5.762}, "sites": [["Rb", "4a", 0, 0.1153, 0], ["Rb", "8b", 0.1843, 0.3769, 0.0239], ["Zn", "4a", 0, 0.2908, 0.5745], ["Cl", "4a", 0, 0.284, 0.181], ["Cl", "4a", 0, 0.4129, 0.6685], ["Cl", "8b", 0.1368, 0.2306, 0.6854], ["Cl", "8b", 0.1643, 0.0014, 0.2635]]}}, "values": {"formation_energy_eV_per_atom": -1.789, "energy_above_hull_meV_per_atom": 97, "cohesive_energy_eV_per_atom": 2.99, "band_gap_eV": 0.0, "states_at_fermi_level_per_eV_per_atom": 0.06, "unenhanced_sommerfeld_coefficient_mJ_per_K2_per_mol_of_atoms": 0.13, "density_g_per_cm3": 2.65, "volume_Å3_per_atom": 33.55, "magnetic_order": "none", "dimensions_of_bonding": 3, "is_polar": true, "nearest_neighbours_Å": {"Zn–Cl": 2.26, "Cl–Cl": 2.8, "Rb–Cl": 3.11}, "neighbours": {"Rb1": "7 Cl at 3.12 to 3.34 Å", "Rb2": "6 Cl at 3.11 to 3.35 Å", "Zn": "4 Cl (2 at 2.26 and 2 at 2.27 Å) [ZnCl₄ tetrahedron, angles 103 to 116°]", "Cl1 and Cl3": "1 Zn at 2.26 to 2.27 Å and 3 Rb at 3.11 to 3.33 Å", "Cl2": "1 Zn at 2.26 Å and 2 Rb at 3.35 Å", "Cl4": "2 Cl at 2.80 Å (177° apart) and 4 Rb (2 at 3.29, 1 at 3.31 and 1 at 3.34 Å)"}, "shortest_distances_of_other_pairs_Å": {"Rb–Zn": 3.9}, "lowest_mixture_of_other_formulas": [{"formula": "Rb3ZnCl5", "space_group": "I4/mcm", "share_of_atoms": 0.45, "formation_energy_eV_per_atom": -2.065, "structure_is_by_analogy": true}, {"formula": "Rb2ZnCl4", "space_group": "Pnma", "share_of_atoms": 0.35, "formation_energy_eV_per_atom": -1.991, "structure_is_from": "the Materials Project"}, {"formula": "RbCl3", "space_group": "Pnma", "share_of_atoms": 0.2, "formation_energy_eV_per_atom": -1.3, "structure_is_by_analogy": true}], "energy_above_that_mixture_meV_per_atom": 97}, "notes_on_the_results": {"notes": ["No lower state came from starting with parallel spins.", "Its electrons could fill whole bands, but these overlap the next by at least 1.69 eV.", "In our runs, under 1% of the halogen-rich crystals that began from a measured structure were metals without moments. So the real crystal may distort, split its valences or take moments, and have a gap, though HSE06 seldom opened one in such a metal's own structure."], "on_the_method": {"known_error": "On compounds with a large volume per atom in our tests, it missed measured formation enthalpies by 0.06 eV per atom and volumes by 1.7% on average. Its competing phases and elements may have used any of our builds. Put on one zero, their energies agreed within 0.13 meV per atom in nine of ten, but about one magnetic run in fifty ended in another state."}}, "run_times": {"relaxation_and_ground_state": ["The learned potential PET-MAD, first guess at the structure, which DFT may not use (20 atoms): 15 s on 4 vCPUs (AMD EPYC).", "r²SCAN+rVV10 single point, 2 runs (20 atoms): 29 s (32 k-points, light settings) and 43 s (12 k-points, spin-polarised) on 4 vCPUs (Intel Xeon).", "r²SCAN+rVV10 single point, 3 runs (20 atoms): from 6 s (32 k-points, spin-polarised, light settings) to 30 s (144 k-points) on 16 vCPUs, summing to 53 s.", "r²SCAN+rVV10 relaxation (20 atoms, 72 k-points, 6 steps): 45 s on 16 vCPUs (Intel Xeon).", "r²SCAN+rVV10 single point with band energies (20 atoms, 72 k-points, bands at 85 k-points): 2.7 min on 16 vCPUs (Intel Xeon).", "Together these used 75 vCPU-minutes."]}}